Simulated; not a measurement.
{"formula": "TlP2IO8", "space_group": "C2/m", "property": "refractive index and optical absorption", "method": {"name": "r²SCAN by independent particles, moved to HSE06's gap, without excitons, local fields, phonons or spin–orbit coupling", "program": "dft", "known_error": "In our tests on 54 crystals with direct gaps over 1.2 eV, it missed the refractive index measured below the gap by 3% on average, while Abbe numbers were about a quarter too high, and absorption near the edge was often only half the measured."}, "notes": ["If p, d or f levels of Tl and I form a band edge, spin–orbit coupling mixes them, which can shrink the spread between polarisations.", "The onsets share the error of HSE06's gap. In our tests on ten halides of Tl or Pb, HSE06 without spin–orbit coupling missed the measured gap by 0.3 eV on average, either way.", "In our tests on five halides of Tl or Pb, HSE06's gap with the coupling was 0.4 to 1.0 eV narrower than the measured one.", "The remaining notes are on the crystal's structure and ground state.", "The gap in r²SCAN is typically 20 to 30% too narrow, by our tests.", "With spin–orbit coupling a gap in r²SCAN is usually too narrow, so it needn't be nearer the real one than the gap without."], "caution": "Some of these results are doubtful; see the notes after them.", "structure": {"cell": {"a": 8.256, "b": 5.337, "c": 8.535, "beta": 95.27}, "sites": [["Tl", "2a", 0, 0, 0], ["P", "4i", 0.3735, 0, 0.6998], ["I", "2c", 0, 0, 0.5], ["O", "4i", 0.2486, 0, 0.55], ["O", "4i", 0.308, 0, 0.8552], ["O", "8j", 0.0156, 0.2643, 0.3201]], "relaxed_in": "r²SCAN", "starting_structure": "a calculated one from the Alexandria database"}, "values": {"refractive_index_at_long_wavelengths": 1.99, "electronic_permittivity": 3.96, "refractive_index_at_589_nm": 2.08, "refractive_index_at_589_nm_by_polarisation": {"at 30° from a": 1.99, "along b": 2.1, "at 25° from c": 2.14}, "birefringence_at_long_wavelengths": 0.116, "birefringence_at_589_nm": 0.15, "abbe_number": 14, "onset_of_direct_absorption_at_1_per_μm_eV": 3.64, "onset_above_band_gap_eV": 0.1, "onset_of_direct_absorption_at_10_per_μm_eV": 3.82, "direct_absorption_at_589_nm_per_μm": 0, "efficiency_of_an_ideal_solar_cell_0.5_μm_thick_by_direct_absorption_percent": 0.7}, "ground_state": {"method": "r²SCAN", "program": "dft", "energy_above_hull_meV_per_atom": 102, "magnetic_order": "none"}, "notes_on_the_results": {"notes": ["Every transition is moved up by 0.68 eV, which makes the least direct gap 3.61 eV, as in HSE06. The band gap in HSE06 is 3.54 eV, and without phonons nothing is absorbed between the two.", "The transition across r²SCAN's least direct gap, at Γ, is allowed: its Kane energy 2|p|²/m is 1.00 eV, as a mean over polarisations.", "Some polarisation reaches 1 per μm at 3.61 eV, and at 3.96 eV all of them do, a spread of 0.35 eV. The first polarisation lies at 15° from c and the last at 30° from a, 80° apart.", "Up to 11 eV, the mean ε₂, smoothed by 0.1 eV, has 6 peaks, of which the lowest in energy and the most prominent are 4.1 at 4.0 eV, 4.1 at 4.5 eV, 4.4 at 5.0 eV and 3.8 at 7.4 eV.", "Spin–orbit coupling, which is left out, narrows the least direct gap by 0.34 eV, and may move the onsets by as much."]}, "run_times": {"this_property": ["HSE06 single point with band energies (12 atoms, 50 k-points, bands at 8 k-points): 29 s on 16 vCPUs (Intel Xeon).", "r²SCAN single point with independent-particle optics (12 atoms, 96 k-points, 24-point k-mesh for the optics, 84 bands, k·p interpolation between the k-points): 43 s on 4 vCPUs (Intel Xeon).", "r²SCAN single point with independent-particle optics (12 atoms, 96 k-points, 1 k-point for the optics, 21 empty bands): 18 s on 4 vCPUs (Intel Xeon).", "Together these used 12 vCPU-minutes."]}}